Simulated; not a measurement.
{"formula": "Y2MgF8", "space_group": "C2/m", "property": "Bader charges", "method": {"name": "r²SCAN, with Bader's analysis of the density", "program": "our DFT code", "known_error": "In our tests on over 100 crystals, our DFT code's and VASP's mean charges of an element differed by 0.01 e in the median, and by about 0.3 e at most, in perchlorates, where our DFT code's match a calculation with all the electrons."}, "notes": ["A Bader charge is not an oxidation state: in a salt it's usually smaller, and in an alloy it also counts how the atoms share the space.", "Our own script averages the atoms' charges, and gives any maximum of the density on a bond between two like atoms of a non-metal or metalloid to those atoms.", "The remaining notes are on the crystal's structure and ground state.", "The gap of a halide in r²SCAN is typically 25 to 35% too narrow, by our tests."], "caution": "The crystal's structure or ground state is in some doubt; see the notes after the results.", "values": {"mean_charges_e": {"Y": 2.42, "Mg": 1.8, "F": -0.83}, "mean_basin_volumes_Å3": {"Y": 11.9, "Mg": 4.4, "F": 14.2}}, "structure": {"cell": {"a": 9.401, "b": 7.015, "c": 4.549, "beta": 108.85}, "sites": [["Y", "4i", 0.3238, 0, 0.6205], ["Mg", "2a", 0, 0, 0], ["F", "4i", 0.1328, 0, 0.7631], ["F", "4i", 0.4191, 0, 0.2003], ["F", "8j", 0.1432, 0.1909, 0.2663]], "relaxed_in": "r²SCAN", "starting_structure": "a calculated one from the Alexandria database"}, "ground_state": {"method": "r²SCAN", "program": "our DFT code", "energy_above_hull_meV_per_atom": 41, "magnetic_order": "none"}, "notes_on_the_results": {"notes": ["The remaining notes are on the crystal's structure and ground state.", "Learned potentials relaxed some other structures of this formula and put them higher, and DFT didn't calculate them, so one may still be lower."]}, "run_times": {"this_property": ["Our DFT code, r²SCAN single point with Bader charges (11 atoms, 256 k-points): 9 s on 4 vCPUs (AMD EPYC)."]}}